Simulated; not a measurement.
{"formula": "Cs3Pb2(CO3)3I", "space_group": "C2/m", "property": "lattice thermal conductivity", "of": {"temperature_K": 600}, "method": {"name": "the phonons' Boltzmann equation with three-phonon, four-phonon and isotope scattering, and wave-like tunnelling between branches, on forces from r²SCAN", "program": "The DFT code, phono3py 4.13 and FourPhonon 1.3, with our own scripts for the force constants", "known_error": "In our tests near 300 K, some in PBEsol, crystals that were too anharmonic for this method or had imaginary modes came out at 0.3 to 4 times the measured value."}, "notes": ["The crystal is taken as perfectly ordered, and any mixing of its elements on one kind of site, as in a solid solution, would usually lower the conductivity, and greatly if their masses differ widely.", "An element's sites are numbered in the order in which the structure lists them.", "Wavevectors q are in the reciprocal axes of the conventional cell.", "The vibrations are calculated without spin–orbit coupling, which can shift them with such heavy atoms.", "The remaining notes are on the crystal's structure and ground state.", "The gap in r²SCAN is typically 20 to 30% too narrow, by our tests.", "With spin–orbit coupling a gap in r²SCAN is usually too narrow, so it needn't be nearer the real one than the gap without."], "caution": "Some of these results are doubtful; see the notes after them.", "values": {"conductivity_W_per_m_K": null}, "structure": {"cell": {"a": 24.953, "b": 5.428, "c": 12.909, "beta": 114.35}, "sites": [["Cs", "4i", 0.0178, 0, 0.1978], ["Cs", "4i", 0.207, 0, 0.8393], ["Cs", "4i", 0.2227, 0, 0.3576], ["Pb", "4i", 0.3956, 0, 0.9621], ["Pb", "4i", 0.4036, 0, 0.5231], ["C", "4i", 0.1458, 0, 0.5417], ["C", "4i", 0.1504, 0, 0.0471], ["C", "4i", 0.362, 0, 0.7121], ["O", "4i", 0.1024, 0, 0.062], ["O", "4i", 0.104, 0, 0.4414], ["O", "4i", 0.3312, 0, 0.7722], ["O", "4i", 0.3336, 0, 0.6028], ["O", "4i", 0.418, 0, 0.7595], ["O", "8j", 0.1669, 0.2055, 0.5927], ["O", "8j", 0.1746, 0.2052, 0.0392], ["I", "4i", 0.4234, 0, 0.2594]], "relaxed_in": "r²SCAN", "starting_structure": "a calculated one from the Materials Cloud three-dimensional crystals database, as copied in the data set Massive Atomic Diversity"}, "ground_state": {"method": "r²SCAN", "program": "dft", "energy_above_hull_meV_per_atom": 0, "magnetic_order": "none"}, "notes_on_the_results": {"notes": ["The conductivity isn't settled, since at 600 K the calculated widths of its phonons are on average 40.4% of their frequencies, counting none as over 100%, and we trust this perturbation theory only up to 8%. Without four-phonon scattering, whose calculated rates are unsure once they are so high, the mean width would be 9.7%. The fitted force constants give no imaginary phonon.", "The solution itself came to 0.53 W/(m K), as a mean over directions. That and the figures below may be far off, and count as no values. In our tests, crystals that were too anharmonic mostly came out at 0.4 to 0.9 times their measured conductivities, but CuI at 4 times. The force constants were fitted to the forces in 70 randomly displaced supercells, with Born charges found by perturbation theory with r²SCAN.", "By direction, the solution came to 0.53 W/(m K) along a, 0.57 along b and 0.48 along c.", "The heat capacity is 1.62 MJ/(m³ K). In displacements as large as classical thermal motion's, the cubic forces are 19% of the harmonic ones. The strongest bonds set that figure, which says little of a loosely held atom. Over all the modes, most of which carry little heat, the phonons' widths are on average 40.4% of their frequencies, and would be 9.7% without four-phonon scattering. Four-phonon collisions make 54% of the scattering of those that carry the heat.", "Half of the heat is carried by phonons below 27 cm⁻¹, and nine tenths below 178, in a spectrum that reaches 1489 and whose widest gap runs from 312 to 689. Half is carried by free paths of over 0.95 nm, in modes that hold 1.3% of the heat capacity. Half is carried by phonons that are faster than 1.1 km/s, and half by those that live longer than 1.0 ps. These medians follow whichever modes still carry the heat, so more scattering can raise them.", "By frequency, in steps of 100 cm⁻¹ from zero, the shares of the heat are 83, 8, 2, 1, 0, 0 and 3%, with 3% above 700. By branch, counted from the lowest at each wavevector, the first 6 carry 19, 19, 8, 6, 5 and 2%, and the other 102 together 40%.", "These are the 8 modes with the largest shares of the heat on this mesh of 126 wavevectors, each with its number of equivalent wavevectors, its frequency, speed and lifetime, and their joint share: branch 2 at q = (0, 0, 1/3), ×2, 11 cm⁻¹, 1.1 km/s, 10 ps, 4.3%; branch 3 at q = (1/3, 0, 0), ×2, 10 cm⁻¹, 2.0 km/s, 6.7 ps, 4.2%; branch 2 at q = (1/3, 0, −1/3), ×2, 10 cm⁻¹, 1.1 km/s, 6.4 ps, 2.9%; branch 2 at q = (1/3, 1/7, 0), ×4, 13 cm⁻¹, 1.3 km/s, 2.7 ps, 2.6%; branch 4 at q = (1/3, 1/7, 0), ×4, 27 cm⁻¹, 2.0 km/s, 1.0 ps, 2.4%; branch 1 at q = (1/3, 1/7, 0), ×4, 12 cm⁻¹, 1.3 km/s, 2.6 ps, 2.4%; branch 1 at q = (1/3, 0, −1/3), ×2, 9 cm⁻¹, 1.2 km/s, 4.2 ps, 2.1%; branch 2 at q = (0, 1/7, 0), ×2, 12 cm⁻¹, 1.5 km/s, 2.5 ps, 1.9%. The modes nearest Γ also stand for the longer waves that the mesh misses, so their shares, and those of the lowest frequencies, depend on the mesh. The four-phonon rates are sampled at random, so the lifetime and share of a mode that is scattered mostly that way can be far off.", "It would be 19% higher without four-phonon scattering, the same with one isotope of each element, and the same by relaxation times, which treat every collision as resisting the flow. Tunnelling between modes gives 90% of it, or 0.48 W/(m K), which is left out of the shares of the heat above. In grains of 100 nm, whose walls scatter every phonon, it is 0.53 W/(m K), or 100% as much. That includes 0.48 W/(m K) of tunnelling, which was calculated again with the walls' scattering added to the modes' widths. Of the heat in those grains, tunnelling aside, half is carried below 27 cm⁻¹ and nine tenths below 180, and the lowest three branches carry 45%. With tunnelling, the conductivity within such a grain is 0.53 W/(m K) along a, 0.57 along b and 0.48 along c. Tunnelling isn't calculated again for the mean values without four-phonon scattering and with one isotope of each element, but is held at 0.48 W/(m K).", "By the fitted force constants, the lowest optical mode at Γ is 23 cm⁻¹, moving the atoms mostly along c, with 52% of its kinetic energy on Pb (27% on Pb2 and 24% on Pb1), 21% on Cs (11% on Cs1), 12% on I and 12% on O; and the lowest mode of the waves that double the cell, at the zone-boundary point q = (1, 0, 0), is 12 cm⁻¹, moving the atoms mostly along c, with 39% of its kinetic energy on Pb (20% on Pb2 and 19% on Pb1), 33% on Cs (18% on Cs3 and 12% on Cs2), 14% on O and 11% on I. Under 40 cm⁻¹ the fit can be off by tens of cm⁻¹, and can hide a weak instability. A mode can be low because its atoms are heavy, so these shares needn't show which atom is held most loosely.", "At 600 K its phonons are strongly damped. Heat then also shifts their frequencies, which is left out, and can change the value by a third or more. The widths and the four-phonon share may be too high, and the conductivity too low, since the crystal has stiff bonds, with phonons up to 1489 cm⁻¹, and where such bonds swing, as in a molecular ion, this method can overstate four-phonon scattering.", "A separate calculation of its harmonic spectrum, by frozen waves, found no imaginary mode at its own wavevectors.", "The remaining notes are on the crystal's structure and ground state.", "The ground state's band edges weren't searched for again with spin–orbit coupling, so its gap with that may be too wide."]}, "run_times": {"this_property": ["Drawing of randomly displaced supercells: 3 s on 4 vCPUs (AMD EPYC).", "r²SCAN single point, 74 runs: from 7 s (108 atoms, 1 k-point) to 87 s (144 atoms, 3 k-points) on 16 vCPUs, summing to 34 min.", "r²SCAN DFPT permittivity and Born charges with their ground state (36 atoms, 15 k-points, further k-points of its own for the field's response): 2.4 min on 16 vCPUs (Intel Xeon).", "phono3py and FourPhonon, phonon Boltzmann transport with three-phonon scattering and randomly sampled four-phonon processes, after a fit of force constants to given forces (36 atoms, 126 three-phonon q-points): 16 min on 16 vCPUs (AMD EPYC).", "Together these used 14 vCPU-hours."]}}